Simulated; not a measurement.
{"film": "amorphous In–Zn oxide (In:Zn = 2:1)", "defect": "an oxygen vacancy", "method": "Plane-wave PAW DFT in VASP 6.6.1, with the potentials In_d, Ga_d_GW, Zn, O and H, at 450 eV, in a periodic amorphous cell of about 72 metal atoms, made self-consistent at the one k-point (¼, ¼, ¼). Each run begins with a rough one in PBEsol, which in a charged cell gives a BRMIX warning, as it starts from neutral atoms. Every run is a single point at a structure that r²SCAN relaxed in our DFT code, in a cell that a learned potential had quenched. A defect's structure is a minimum from a search about one site. It needn't be the lowest there, nor its charge the stable one. The cell has one defect for about 100 O, and a uniform background cancels any charge. Its O are matched to the perfect film's by the least movement, which also names any vacant site, and a distance from the defect is from the nearest of that site and its H. r²SCAN and LAK are meta-GGAs, and HSE06 is a screened hybrid. A quadrupole coupling, as NMR sees it, is C_Q = eQV_zz/h, where V_zz is the largest principal value in size of the electric field gradient at the nucleus, with the atoms at rest and no spin. η is that tensor's asymmetry, from 0 to 1, and near 1 the sign of C_Q means little. Q is 2.85783 for ²H, −25.58 for ¹⁷O, 772 for ¹¹⁵In, 107 for ⁷¹Ga and 122 for ⁶⁷Zn, in mb (Pyykkö, Mol. Phys. 116, 1328, 2018), the last good to 8%. The cores are frozen, so their polarisation is left out. The atoms described are any H, any hydroxyl's O, the nearest metal to any H on metal and, where electrons are trapped, the nearby metal or pair of metals whose spheres gain most s electrons in r²SCAN. Beside an H, those must also match the metals that hold the electrons in our DFT code. If that leaves no O or no metal, the most changed one is added, which is that within 4 Å whose 1s level the defect moves most, up or down. In, Ga and Zn count as bonded to O within 2.65, 2.35 and 2.5 Å, and to H within 2.45, 2.2 and 2.25, and H to O within 1.3.", "film's_making": "The film is modelled by 8 cubic, periodic and stoichiometric cells of 168 atoms, with no surface and no hydrogen of their own. A learned potential cooled each from a melt, at 30 K/ps from 1,900 to 700 K, at no pressure. Most compositions were cooled more slowly, but those like this one then tend to crystallise. r²SCAN relaxed the cells to zero pressure, though a cube keeps a shear stress of about 1 GPa, and aged them: it put a vacancy (neutral, and +2) or a proton at each O, or a hydride beside each metal atom, relaxed, undid that and relaxed again, and kept any form that was over 0.04 eV lower with no O–O or metal–metal bond. A wider search can still find lower ones. A sputtered or ALD film isn't made so, and its structure may differ.", "known_errors": "Against PySCF's r²SCAN with all electrons in 11 small molecules, the gradients at In, Ga and Zn were on average 10 to 12% too small with the usual potentials, and 2 to 4% with semicore ones, which free the next s and p shells. With either they were about 4% too small at O, and 3% too large at H. In four cells of amorphous InGaZnO₄, semicore potentials raised In's by 10%, Ga's by 9% and Zn's by 4%. No value here is corrected for that. In five defects' cells with the usual potentials, a cutoff of 600 eV or four k-points moved an element's in r²SCAN by under 1% on average. No larger cell was tried, and no second code has repeated a film.", "lab_check": "Against seven measured couplings of Zn, Ga and O in crystalline oxides and hydroxides, r²SCAN's median miss was 20%, which misses our bar of 15%, LAK's 20% and HSE06's 18%. r²SCAN's were 20 to 26% too small at three Ga, 43% at the one Zn, and up to 17% too large at three O. With semicore potentials, which we tried afterwards, its median miss was 18%. We found none at In or H, or in a film.", "series": "Quadrupole couplings: oxygen vacancies in amorphous In–Zn oxide (In:Zn = 2:1)", "cell": {"name": "cell 7, site 121", "atoms_with_no_defect": "In48 Zn24 O96", "side_Å": 13.01, "film's_density_g/cm³": 6.48}, "charge": "0", "metals_about_the_vacant_site_in_the_perfect_film": "In2Zn", "atoms_within_4_Å_of_the_defect_or_described_below,_by_their_numbers_in_this_cell,_xyz_in_Å": "the vacant site: 0.00 0.00 0.00; In 34: 1.22 0.94 0.17; In 33: -1.72 0.81 0.15; O 113: 1.81 -1.02 0.12; Zn 56: 0.51 -1.70 -1.10; O 85: -0.51 -0.81 -2.67; O 109: -1.15 -2.59 -0.59; O 123: 1.73 1.41 -1.90; O 94: -1.24 1.78 2.22; O 152: 1.87 0.96 2.48; O 114: 1.55 3.05 0.55; O 138: -3.18 0.15 -1.37; O 151: -3.22 -0.04 1.42; Zn 54: 2.36 -2.25 1.44; In 25: 0.31 1.06 -3.42; In 19: -2.55 -1.84 -1.95; O 166: -2.46 2.86 0.08; In 18: -0.62 3.55 1.28; O 81: -1.60 2.14 -2.91; Zn 55: -2.42 -0.78 3.08", "about_this_form": ["In r²SCAN this form's highest filled level lies 0.3 to 0.7 eV under the conduction edge. ", "The film doesn't go back once this defect is undone, so its changes include a lasting rearrangement."], "nuclei": [{"nucleus": "¹⁷O of atom 166", "is": "the most changed O within 4 Å", "neighbours_(and_how_many_O_each_metal_has)": "In at 2.17 Å (5 O), In at 2.18 Å (4 O), In at 2.26 Å (6 O), In at 2.30 Å (6 O)", "from_the_defect_Å": 3.77, "in_the_perfect_film": "In at 2.14 Å (5 O), In at 2.16 Å (5 O), In at 2.30 Å (6 O), In at 2.33 Å (6 O)", "moved_from_there_Å": 0.08, "in_the_perfect_film_in_r²SCAN": {"C_Q_MHz": -1.55, "η": 0.86}, "C_Q_MHz": {"r²SCAN": -1.47, "LAK": -1.39, "HSE06": -1.53}, "η": {"r²SCAN": 0.29, "LAK": 0.12, "HSE06": 0.39}}, {"nucleus": "¹¹⁵In of atom 33", "is": "a metal with a share of the trapped electrons", "neighbours": "O at 2.14, 2.18, 2.21 and 2.33 Å; nearest metal In at 2.94 Å", "from_the_defect_Å": 1.91, "in_the_perfect_film": "O at 2.05, 2.11, 2.14, 2.15 and 2.23 Å; nearest metal Zn at 3.13 Å", "moved_from_there_Å": 0.16, "s_electrons_gained_in_r²SCAN": 0.14, "in_the_perfect_film_in_r²SCAN": {"C_Q_MHz": -152, "η": 0.44}, "C_Q_MHz": {"r²SCAN": -264, "LAK": -280, "HSE06": -288}, "η": {"r²SCAN": 0.2, "LAK": 0.18, "HSE06": 0.18}}, {"nucleus": "¹¹⁵In of atom 34", "is": "a metal with a share of the trapped electrons", "neighbours": "O at 2.05, 2.17, 2.19 and 2.40 Å; nearest metal In at 2.94 Å", "from_the_defect_Å": 1.55, "in_the_perfect_film": "O at 2.08, 2.08, 2.17, 2.18 and 2.29 Å; nearest metal In at 3.17 Å", "moved_from_there_Å": 0.68, "s_electrons_gained_in_r²SCAN": 0.09, "in_the_perfect_film_in_r²SCAN": {"C_Q_MHz": -137, "η": 0.59}, "C_Q_MHz": {"r²SCAN": -225, "LAK": -214, "HSE06": -235}, "η": {"r²SCAN": 0.2, "LAK": 0.23, "HSE06": 0.2}}], "other_atoms_within_4_Å": {"columns": "the atom (and its neighbours), its distance from the defect in Å, C_Q in MHz in the perfect film in r²SCAN, the same here in r²SCAN, LAK and HSE06, and η here in r²SCAN", "rows": ["O 113 (InZn2) 2.08 6.28 4.65 4.32 4.90 0.49", "Zn 56 (4 O) 2.08 -24.9 -20.2 -20.4 -21.4 0.56", "O 85 (In3Zn) 2.84 2.34 2.66 2.49 2.81 0.15", "O 109 (In2Zn2) 2.90 -1.57 1.42 1.28 1.59 0.67", "O 123 (In3) 2.93 4.30 4.42 4.06 4.71 0.22", "O 94 (In3Zn) 3.10 2.29 2.53 2.44 2.80 0.58", "O 152 (In4) 3.25 -1.98 2.26 2.15 2.36 0.73", "O 114 (In4) 3.46 -2.42 -2.81 -2.64 -2.88 0.47", "O 138 (In4) 3.46 -1.20 -1.06 -0.97 -1.14 0.34", "O 151 (In2Zn2) 3.52 3.47 3.48 3.28 3.73 0.75", "Zn 54 (4 O) 3.56 32.9 28.8 29.5 29.6 0.81", "In 25 (6 O) 3.60 170 171 169 182 0.39", "In 19 (6 O) 3.70 299 258 254 271 0.83", "In 18 (6 O) 3.82 -247 -265 -264 -280 0.57", "O 81 (In4) 3.95 2.28 2.57 2.48 2.65 0.41", "Zn 55 (4 O) 3.99 34.1 32.7 33.4 33.0 0.27"]}, "run_times": ["r²SCAN ground state, with core levels and field gradients, in VASP, 2 runs (167 to 168 atoms): 621 to 639 s each on 16 vCPUs (AMD EPYC, Intel Xeon).", "LAK ground state, with core levels and field gradients, in VASP (167 atoms): 875 s on 16 vCPUs (AMD EPYC).", "HSE06 ground state, with core levels and field gradients, in VASP (167 atoms): 3,174 s on 16 vCPUs (AMD EPYC)."]}